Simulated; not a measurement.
{"formula": "Ca2MgAl2Si3O12", "space_group": "P-1", "property": "surface energy and band edges", "of": {"face": "(1 0 0)", "termination": "2 O (out of Si2O4), with Si2O2 (out of Si2O4) at 1.51 Å and O at 1.74 Å beneath it as cut"}, "method": {"name": "r²SCAN on a slab, with HSE06 for the band edges that are marked so", "program": "dft", "known_error": "In our tests on ten faces, ionisation energies were on average 0.4 eV off in HSE06 and 0.8 in r²SCAN, and up to 1.1 and 1.7 too low (MgO), and seven faces' affinities 0.3 and 0.4 eV off on average, and up to 0.9 and 1.2; the surface energy is untested."}, "notes": ["The band edges are the crystal's own, and leave out the face's states in the gap.", "The cut isn't flat, but goes round some atoms.", "The cut breaks 17.7 Ca–O (2.37 to 2.66 Å), 3.0 Al–O (1.95 Å) and 3.0 Mg–O (2.03 Å) bonds per nm², for the two new faces together.", "The slab is bare and stoichiometric. A learned potential (PET-OMat) chose its cut and starting positions, from which r²SCAN relaxed it, with its middle held. A reconstruction may have been missed.", "The remaining notes are on the crystal's structure and ground state.", "The gap in r²SCAN is typically 20 to 30% too narrow, by our tests."], "caution": "The crystal's structure or ground state is in some doubt; see the notes after the results.", "values": {"surface_energy_J_per_m2": 1.11, "ionisation_energy_eV": 8.57, "electron_affinity_eV": 2.71, "ionisation_energy_hse06_eV": 9.4, "electron_affinity_hse06_eV": 2.49, "gap_at_face_eV": 4.27, "filled_surface_states_above_valence_top_eV": 1.1, "empty_surface_states_below_conduction_bottom_eV": 0.49, "tensile_surface_stress_averaged_over_directions_N_per_m": 2.4, "outer_atoms_move_out_from_slab_middle_A": {"O": -0.39}}, "structure": {"cell": {"a": 6.505, "b": 6.546, "c": 10.558, "alpha": 78.29, "beta": 77.72, "gamma": 84.21}, "sites": [["Ca", "2i", 0.1887, 0.3094, 0.3766], ["Ca", "2i", 0.1953, 0.2963, 0.8707], ["Mg", "2i", 0.4049, 0.0947, 0.1257], ["Al", "2i", 0.314, 0.6105, 0.6079], ["Al", "2i", 0.4115, 0.0844, 0.6212], ["Si", "2i", 0.1147, 0.8113, 0.3624], ["Si", "2i", 0.1221, 0.7996, 0.8608], ["Si", "2i", 0.3076, 0.6238, 0.1139], ["O", "2i", 0.1096, 0.1059, 0.0896], ["O", "2i", 0.1233, 0.096, 0.5943], ["O", "2i", 0.1234, 0.6821, 0.2411], ["O", "2i", 0.1269, 0.6518, 0.7529], ["O", "2i", 0.1574, 0.6303, 0.4877], ["O", "2i", 0.1737, 0.6324, 0.9956], ["O", "2i", 0.2997, 0.9739, 0.3239], ["O", "2i", 0.3054, 0.9663, 0.806], ["O", "2i", 0.3885, 0.3903, 0.1647], ["O", "2i", 0.395, 0.3516, 0.6534], ["O", "2i", 0.4769, 0.7989, 0.0698], ["O", "2i", 0.4806, 0.8192, 0.5636]], "relaxed_in": "r²SCAN", "starting_structure": "a calculated one from the Materials Project", "slab": {"atoms": 120, "thickness_A": 19.0, "surface_cell": {"a": 6.55, "b": 10.56, "gamma": 78.3}}}, "ground_state": {"method": "r²SCAN", "program": "dft", "energy_above_hull_meV_per_atom": 6, "magnetic_order": "none"}, "notes_on_the_results": {"notes": ["Another cut of this face gives 1.02 J/m².", "The remaining notes are on the crystal's structure and ground state.", "Learned potentials relaxed some other structures of this formula and put them higher, and DFT didn't calculate them, so one may still be lower."]}, "run_times": {"this_property": ["The learned potential PET-OMat, first guess at the structure, which DFT may not use (40 atoms): 11 s on 4 vCPUs (Intel Xeon).", "The learned potential PET-OMat, screening and relaxations of candidate slabs, 4 runs: from 2.2 min (at most 128 atoms, 1 face) to 15 min (at most 128 atoms, 12 faces) on 16 vCPUs, summing to 32 min.", "r²SCAN relaxation in a fixed cell, 8 runs (cell with vacuum): from 21 s (80 atoms, 6 k-points, 5 steps) to 83 s (120 atoms, 6 k-points, 7 steps) on 16 vCPUs, summing to 6.8 min.", "r²SCAN single point, 15 runs: from 7 s (40 atoms, 32 k-points) to 1.9 min (120 atoms, 16 k-points, cell with vacuum) on 16 vCPUs, summing to 9.7 min.", "r²SCAN single point with band energies, 6 runs: from 6 s (40 atoms, 18 k-points, bands at 1 k-point) to 2.4 min (120 atoms, 16 k-points, bands at 20 k-points, cell with vacuum) on 16 vCPUs, summing to 7.4 min.", "HSE06 single point with band energies (40 atoms, 18 k-points, bands at 1 k-point): 35 s on 16 vCPUs (Intel Xeon).", "HSE06 single point, 4 runs (80 atoms, 4 k-points, cell with vacuum): 44 s to 2.3 min each on 16 vCPUs, summing to 6.9 min.", "Together these used 17 vCPU-hours.", "These runs were for 4 cuts of its faces together."]}}